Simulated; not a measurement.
{"material": "P6₃/mmc C(0001) on Cmcm ZrSi₂(001)", "family": "joints between two conductors", "design": {"substrate": "ZrSi2", "film": "C P6_3/mmc", "fit": 1}, "method": "One abrupt interface between two stoichiometric slabs in vacuum, at 0 K, with the film strained to the substrate. Indices are on the axes of each space group's standard setting. Each crystal was relaxed beforehand in r²SCAN+rVV10 in VASP. The learned potential PET-MAD ranked its faces and endings, and with D3 chose the arrangement, and but for magnetic metals and some other magnets set the film's thinning and inner displacements and each slab's far face, which DFT holds as they are. r²SCAN+rVV10 in our DFT code (PAW, 480 eV, dipole correction) relaxed up to 6 Å on each side of the interface, and the same atoms of each slab alone, for up to three pairs of endings. The values are those of the pair with the highest work of separation less the cost of its two cuts, which is the potential's less what the bare slabs gain in DFT.", "check_against_measurements": {"summary": "The works were compared with published values for 30 pairs. The 6 pairs of solid elements, whose values rest on estimated surface energies, were 0.27 J/m² off (root mean square), but the 24 of a metal on a carbide, nitride or boride, mostly measured as liquid drops and then raised by 28% (the median by which the solid metals' calculated surface energies exceed their liquids' measured surface tensions), were 1.3 J/m² too high on average, and their differences hardly beat predicting none (1.15 against 1.26 J/m²). The work functions of 41 faces, nearly all of elements, were 0.31 eV off, and 0.11 eV too low on average. Works between other compounds, and the distance, are unchecked. About a fifth of the library was added after this comparison: most of its magnets, ordered alloys and semimetals, every crystal of over 24 atoms, and those with Pr, Nd or a noble gas.", "properties": {"work of separation": {"bar": "missed, with an error in a change of 1.18 J/m², against a bar of 0.45 and 1.44 for predicting no change", "least_change_taken_as_resolved": "1.45 J/m²"}, "contact potential": {"bar": "missed, with an error in a change of 0.41 eV, against a bar of 0.30 and 0.82 for predicting no change", "least_change_taken_as_resolved": "0.45 eV"}}}, "warnings": ["Nothing tests how far the two crystals would react in time, or whether this interface could be grown. Other faces, endings or oxygen contents can give very different values."], "caution": "Some of these results are doubtful; see the notes after them.", "substrate": {"formula": "ZrSi2", "space_group": "Cmcm", "lattice_lengths_A": [3.682, 14.811, 3.664], "face": "(001)", "cells_in_the_ending": 1, "outer_planes_before_relaxing": "ZrSi₂, ZrSi₂ at 1.8 Å", "on_the_relaxed_bare_face": "each element's outermost atom lies at a depth of 0.0 Å for Si and 0.2 Å for Zr", "bare_work_function_eV": 4.42}, "film": {"formula": "C", "space_group": "P6_3/mmc", "lattice_lengths_A": [2.456, 2.456, 6.64], "face": "(0001)", "cells_in_the_ending": 1, "outer_planes_before_relaxing": "C₂, C₂ at 3.3 Å", "note": "The lattice lengths are the unstrained crystal's, and the bare levels the strained film's.", "bare_work_function_eV": 4.28}, "fit": "21 cells of C(0001) on 4 of ZrSi₂(001), with [11-20] along [100], in 109.1 Å² and 252 atoms; the film is strained by −0.1% and −0.5% in the plane and +0.3% along its normal", "values": {"work_of_separation_J_per_m2": 0.37, "shortest_distance_across_A": 3.38, "contact_potential_eV": -0.14}, "standard_errors": {"contact_potential_eV": 0.18}, "definitions": {"work_of_separation_J_per_m2": "The energy to part the interface into two relaxed slabs, with the film still strained.", "shortest_distance_across_A": "The shortest distance between an atom of the substrate and one of the film.", "contact_potential_eV": "The film's work function less the substrate's, on the bare faces that join.", "standard_errors": "Rough allowances for tied endings, a field in a slab, charge in r²SCAN's bands or a semimetal's gap on the k-mesh. They aren't statistical, and leave out the method's own error."}, "search": ["the learned potential PET-MAD, with D3's dispersion, relaxed 32 placings, and has a work of separation of 0.20 J/m² for this one", "ZrSi₂ ends, before relaxing and in one cell of its face, in ZrSi₂, ZrSi₂ at 1.8 Å", "C ends, before relaxing and in one cell of its face, in C₂, C₂ at 3.3 Å"], "other_endings": [], "bonding": "shortest distance across 3.38 Å (C–Si, the film's atom first); contacts within 1.17 times their covalent radii and 0.7 Å of both atoms' shortest: none", "structure": {"cell_A": [[7.364, 0.0, 0.0], [3.682, 14.811, 0.0], [0.0, 0.0, 38.4]], "symbols": "Zr Si Si Zr Si Si Zr Si Si Zr Si Si Zr Si Si Zr Si Si Zr Si Si Zr Si Si Zr Si Si Zr Si Si Zr Si Si Zr Si Si Zr Si Si Zr Si Si Zr Si Si Zr Si Si Zr Si Si Zr Si Si Zr Si Si Zr Si Si Zr Si Si Zr Si Si Zr Si Si Zr Si Si Zr Si Si Zr Si Si Zr Si Si Zr Si Si C C C C C C C C C C C C C C C C C C C C C C C C C C C C C C C C C C C C C C C C C C C C C C C C C C C C C C C C C C C C C C C C C C C C C C C C C C C C C C C C C C C C C C C C C C C C C C C C C C C C C C C C C C C C C C C C C C C C C C C C C C C C C C C C C C C C C C C C C C C C C C C C C C C C C C C C C C C C C C C C C C C C C C C C", "substrate_atoms": 84, "positions_from_the_learned_potential_A": [[3.68, 1.54, 7.07], [3.69, 6.88, 6.83], [1.84, 3.62, 7.14], [1.84, 5.86, 8.75], [1.84, 0.73, 8.82], [3.68, 3.7, 8.78], [3.68, 1.57, 10.66], [3.68, 6.6, 10.64], [1.84, 3.71, 10.68], [1.84, 5.84, 12.47], [1.84, 0.77, 12.47], [3.68, 3.7, 12.47], [3.68, 1.57, 14.28], [3.68, 6.62, 14.32], [1.84, 3.71, 14.29], [1.84, 5.88, 16.22], [1.84, 0.82, 16.13], [3.68, 3.68, 16.18], [3.69, 1.56, 17.97], [3.69, 6.92, 18.09], [1.84, 3.65, 17.82], [5.52, 8.95, 7.07], [5.53, 14.29, 6.83], [3.69, 11.03, 7.14], [3.68, 13.27, 8.75], [3.68, 8.13, 8.82], [5.53, 11.11, 8.78], [5.52, 8.97, 10.66], [5.52, 14.01, 10.64], [3.68, 11.12, 10.68], [3.68, 13.25, 12.47], [3.68, 8.18, 12.47], [5.52, 11.11, 12.47], [5.52, 8.98, 14.28], [5.52, 14.04, 14.33], [3.69, 11.12, 14.29], [3.68, 13.3, 16.22], [3.69, 8.18, 16.11], [5.52, 11.11, 16.18], [5.53, 8.97, 17.91], [5.53, 14.33, 18.07], [3.68, 11.06, 17.82], [7.37, 1.54, 7.07], [7.37, 6.88, 6.83], [5.53, 3.62, 7.14], [5.52, 5.86, 8.75], [5.52, 0.73, 8.82], [7.37, 3.7, 8.78], [7.36, 1.57, 10.66], [7.36, 6.6, 10.64], [5.53, 3.71, 10.68], [5.52, 5.84, 12.47], [5.52, 0.77, 12.47], [7.36, 3.7, 12.47], [7.36, 1.57, 14.28], [7.36, 6.61, 14.32], [5.53, 3.71, 14.29], [5.52, 5.88, 16.22], [5.52, 0.81, 16.13], [7.37, 3.68, 16.17], [7.37, 1.57, 17.97], [7.37, 6.92, 18.09], [5.53, 3.65, 17.8], [9.21, 8.95, 7.07], [9.21, 14.29, 6.83], [7.37, 11.03, 7.14], [7.37, 13.27, 8.75], [7.36, 8.13, 8.82], [9.21, 11.11, 8.78], [9.21, 8.97, 10.66], [9.21, 14.01, 10.64], [7.37, 11.12, 10.68], [7.36, 13.25, 12.47], [7.36, 8.18, 12.47], [9.21, 11.11, 12.47], [9.21, 8.98, 14.28], [9.21, 14.04, 14.32], [7.37, 11.12, 14.29], [7.37, 13.3, 16.22], [7.36, 8.18, 16.11], [9.21, 11.11, 16.17], [9.2, 8.96, 17.88], [9.2, 14.32, 18.08], [7.38, 11.06, 17.82], [3.38, 5.68, 31.57], [3.38, 7.09, 31.57], [3.39, 5.67, 28.07], [2.17, 6.38, 28.07], [3.32, 5.65, 24.61], [3.32, 7.06, 24.63], [3.27, 5.58, 21.22], [2.05, 6.29, 21.27], [4.61, 7.79, 31.57], [4.61, 9.21, 31.57], [4.62, 7.79, 28.07], [3.39, 8.49, 28.07], [4.55, 7.76, 24.63], [4.55, 9.17, 24.63], [4.51, 7.7, 21.33], [3.28, 8.4, 21.35], [5.83, 9.91, 31.57], [5.83, 11.32, 31.57], [5.85, 9.91, 28.07], [4.62, 10.61, 28.07], [5.78, 9.88, 24.63], [5.78, 11.29, 24.62], [5.74, 9.82, 21.31], [4.51, 10.53, 21.32], [7.06, 12.03, 31.57], [7.06, 13.44, 31.57], [7.07, 12.02, 28.07], [5.85, 12.73, 28.07], [7.01, 11.99, 24.62], [7.01, 13.4, 24.6], [6.97, 11.94, 21.27], [5.75, 12.64, 21.26], [8.29, 5.68, 31.57], [8.29, 7.09, 31.57], [8.3, 5.67, 28.07], [7.07, 6.38, 28.07], [8.23, 5.65, 24.61], [8.23, 7.06, 24.63], [8.19, 5.59, 21.24], [6.96, 6.29, 21.28], [2.15, 7.79, 31.57], [9.52, 9.21, 31.57], [2.17, 7.79, 28.07], [8.3, 8.49, 28.07], [2.09, 7.77, 24.63], [9.46, 9.18, 24.63], [2.05, 7.7, 21.32], [8.18, 8.4, 21.34], [3.38, 9.91, 31.57], [3.38, 11.32, 31.57], [3.39, 9.91, 28.07], [9.53, 10.61, 28.07], [3.32, 9.88, 24.63], [3.33, 11.29, 24.63], [3.29, 9.82, 21.34], [9.42, 10.52, 21.31], [4.61, 12.03, 31.57], [4.61, 13.44, 31.57], [4.62, 12.02, 28.07], [3.39, 12.73, 28.07], [4.56, 11.99, 24.63], [4.56, 13.41, 24.6], [4.52, 11.94, 21.27], [3.28, 12.64, 21.25], [5.83, 14.14, 31.57], [2.15, 0.74, 31.57], [5.85, 14.14, 28.07], [0.94, 0.03, 28.07], [5.79, 14.11, 24.58], [2.1, 0.71, 24.56], [5.73, 14.05, 21.2], [4.51, 14.75, 21.15], [3.38, 1.45, 31.57], [3.38, 2.86, 31.57], [3.39, 1.44, 28.07], [2.17, 2.15, 28.07], [3.33, 1.42, 24.55], [3.33, 2.83, 24.56], [3.28, 1.35, 21.03], [2.05, 2.06, 21.05], [4.61, 3.56, 31.57], [4.61, 4.97, 31.57], [4.62, 3.56, 28.07], [3.39, 4.26, 28.07], [4.55, 3.53, 24.57], [4.55, 4.94, 24.6], [4.5, 3.48, 21.09], [3.28, 4.18, 21.14], [5.83, 5.68, 31.57], [5.83, 7.09, 31.57], [5.85, 5.67, 28.07], [4.62, 6.38, 28.07], [5.78, 5.64, 24.61], [5.77, 7.05, 24.63], [5.73, 5.59, 21.23], [4.5, 6.29, 21.27], [7.06, 7.79, 31.57], [7.06, 9.21, 31.57], [7.07, 7.79, 28.07], [5.85, 8.49, 28.07], [7.0, 7.76, 24.64], [7.01, 9.18, 24.63], [6.96, 7.7, 21.34], [5.73, 8.41, 21.33], [8.29, 9.91, 31.57], [8.29, 11.32, 31.57], [8.3, 9.91, 28.07], [7.07, 10.61, 28.07], [8.23, 9.88, 24.63], [8.24, 11.29, 24.63], [8.19, 9.82, 21.32], [6.97, 10.52, 21.32], [9.52, 12.03, 31.57], [9.52, 13.44, 31.57], [9.53, 12.02, 28.07], [8.3, 12.73, 28.07], [9.46, 11.99, 24.62], [9.47, 13.4, 24.6], [9.43, 11.94, 21.26], [8.2, 12.64, 21.25], [10.74, 14.14, 31.57], [7.06, 0.74, 31.57], [10.76, 14.14, 28.07], [5.85, 0.03, 28.07], [10.7, 14.11, 24.58], [7.01, 0.71, 24.56], [10.65, 14.05, 21.21], [9.42, 14.76, 21.18], [0.92, 1.45, 31.57], [0.92, 2.86, 31.57], [0.94, 1.44, 28.07], [7.07, 2.15, 28.07], [0.88, 1.41, 24.55], [0.87, 2.83, 24.56], [0.82, 1.36, 21.05], [6.96, 2.07, 21.02], [2.15, 3.56, 31.57], [2.15, 4.97, 31.57], [2.17, 3.56, 28.07], [8.3, 4.26, 28.07], [2.1, 3.53, 24.57], [2.1, 4.94, 24.59], [2.05, 3.47, 21.12], [8.18, 4.18, 21.14], [8.29, 14.14, 31.57], [4.61, 0.74, 31.57], [8.3, 14.14, 28.07], [3.39, 0.03, 28.07], [8.24, 14.11, 24.59], [4.56, 0.71, 24.56], [8.19, 14.05, 21.2], [6.96, 14.75, 21.14], [5.83, 1.45, 31.57], [5.83, 2.86, 31.57], [5.85, 1.44, 28.07], [4.62, 2.15, 28.07], [5.78, 1.41, 24.55], [5.78, 2.82, 24.56], [5.73, 1.35, 21.07], [4.51, 2.06, 21.03], [7.06, 3.56, 31.57], [7.06, 4.97, 31.57], [7.07, 3.56, 28.07], [5.85, 4.26, 28.07], [7.01, 3.53, 24.56], [7.0, 4.94, 24.59], [6.96, 3.48, 21.08], [5.73, 4.19, 21.14]], "relaxed_positions_A": [[3.68, 1.54, 7.07], [3.69, 6.88, 6.83], [1.84, 3.62, 7.14], [1.84, 5.86, 8.75], [1.84, 0.73, 8.82], [3.68, 3.7, 8.78], [3.68, 1.57, 10.66], [3.68, 6.6, 10.64], [1.84, 3.71, 10.68], [1.84, 5.84, 12.47], [1.84, 0.77, 12.47], [3.68, 3.7, 12.47], [3.68, 1.55, 14.29], [3.68, 6.64, 14.33], [1.84, 3.71, 14.31], [1.84, 5.89, 16.2], [1.84, 0.79, 16.12], [3.69, 3.7, 16.2], [3.68, 1.51, 17.91], [3.69, 6.87, 18.07], [1.84, 3.63, 17.85], [5.52, 8.95, 7.07], [5.53, 14.29, 6.83], [3.69, 11.03, 7.14], [3.68, 13.27, 8.75], [3.68, 8.13, 8.82], [5.53, 11.11, 8.78], [5.52, 8.97, 10.66], [5.52, 14.01, 10.64], [3.68, 11.12, 10.68], [3.68, 13.25, 12.47], [3.68, 8.18, 12.47], [5.52, 11.11, 12.47], [5.52, 8.96, 14.29], [5.52, 14.05, 14.33], [3.68, 11.12, 14.31], [3.68, 13.3, 16.21], [3.68, 8.19, 16.13], [5.53, 11.1, 16.2], [5.53, 8.92, 17.91], [5.53, 14.28, 18.07], [3.68, 11.03, 17.86], [7.37, 1.54, 7.07], [7.37, 6.88, 6.83], [5.53, 3.62, 7.14], [5.52, 5.86, 8.75], [5.52, 0.73, 8.82], [7.37, 3.7, 8.78], [7.36, 1.57, 10.66], [7.36, 6.6, 10.64], [5.53, 3.71, 10.68], [5.52, 5.84, 12.47], [5.52, 0.77, 12.47], [7.36, 3.7, 12.47], [7.36, 1.55, 14.29], [7.36, 6.64, 14.33], [5.52, 3.71, 14.31], [5.52, 5.89, 16.2], [5.52, 0.79, 16.13], [7.37, 3.7, 16.2], [7.37, 1.51, 17.91], [7.37, 6.87, 18.07], [5.53, 3.63, 17.85], [9.21, 8.95, 7.07], [9.21, 14.29, 6.83], [7.37, 11.03, 7.14], [7.37, 13.27, 8.75], [7.36, 8.13, 8.82], [9.21, 11.11, 8.78], [9.21, 8.97, 10.66], [9.21, 14.01, 10.64], [7.37, 11.12, 10.68], [7.36, 13.25, 12.47], [7.36, 8.18, 12.47], [9.21, 11.11, 12.47], [9.2, 8.96, 14.29], [9.21, 14.05, 14.33], [7.36, 11.12, 14.31], [7.37, 13.3, 16.21], [7.37, 8.19, 16.13], [9.21, 11.1, 16.21], [9.21, 8.91, 17.91], [9.21, 14.28, 18.07], [7.37, 11.03, 17.86], [3.3, 5.64, 31.61], [3.3, 7.06, 31.61], [3.31, 5.64, 28.1], [2.08, 6.34, 28.1], [3.31, 5.61, 24.75], [3.31, 7.02, 24.76], [3.3, 5.61, 21.42], [2.08, 6.32, 21.43], [4.52, 7.76, 31.61], [4.52, 9.17, 31.61], [4.54, 7.76, 28.1], [3.31, 8.46, 28.1], [4.53, 7.73, 24.76], [4.54, 9.14, 24.77], [4.53, 7.72, 21.46], [3.3, 8.43, 21.45], [5.75, 9.88, 31.61], [5.75, 11.29, 31.61], [5.76, 9.87, 28.1], [4.54, 10.58, 28.1], [5.76, 9.84, 24.77], [5.77, 11.25, 24.77], [5.76, 9.84, 21.45], [4.53, 10.54, 21.46], [6.98, 11.99, 31.61], [6.98, 13.4, 31.61], [6.99, 11.99, 28.1], [5.76, 12.69, 28.1], [6.99, 11.96, 24.77], [6.99, 13.37, 24.76], [6.98, 11.95, 21.44], [5.76, 12.66, 21.45], [8.2, 5.64, 31.61], [8.2, 7.06, 31.61], [8.22, 5.64, 28.1], [6.99, 6.34, 28.1], [8.22, 5.61, 24.75], [8.22, 7.02, 24.76], [8.21, 5.61, 21.43], [6.99, 6.32, 21.43], [2.07, 7.76, 31.61], [9.43, 9.17, 31.61], [2.08, 7.76, 28.1], [8.22, 8.46, 28.1], [2.08, 7.73, 24.76], [9.45, 9.14, 24.77], [2.07, 7.73, 21.44], [8.21, 8.43, 21.46], [3.3, 9.88, 31.61], [3.3, 11.29, 31.61], [3.31, 9.87, 28.1], [9.45, 10.58, 28.1], [3.31, 9.84, 24.77], [3.31, 11.25, 24.77], [3.3, 9.84, 21.47], [9.44, 10.55, 21.46], [4.52, 11.99, 31.61], [4.52, 13.4, 31.61], [4.54, 11.99, 28.1], [3.31, 12.69, 28.1], [4.54, 11.96, 24.76], [4.54, 13.37, 24.76], [4.53, 11.95, 21.44], [3.3, 12.66, 21.45], [5.75, 14.11, 31.61], [2.07, 0.71, 31.61], [5.76, 14.1, 28.1], [0.85, -0.0, 28.1], [5.76, 14.07, 24.75], [2.08, 0.67, 24.75], [5.76, 14.07, 21.43], [4.53, 14.77, 21.43], [3.3, 1.41, 31.61], [3.3, 2.82, 31.61], [3.31, 1.41, 28.1], [2.08, 2.11, 28.1], [3.31, 1.38, 24.74], [3.31, 2.79, 24.74], [3.3, 1.38, 21.38], [2.07, 2.09, 21.38], [4.52, 3.53, 31.61], [4.52, 4.94, 31.61], [4.54, 3.52, 28.1], [3.31, 4.23, 28.1], [4.53, 3.5, 24.74], [4.54, 4.91, 24.75], [4.53, 3.49, 21.4], [3.31, 4.2, 21.4], [5.75, 5.64, 31.61], [5.75, 7.06, 31.61], [5.76, 5.64, 28.1], [4.54, 6.34, 28.1], [5.76, 5.61, 24.75], [5.76, 7.02, 24.76], [5.76, 5.61, 21.43], [4.53, 6.31, 21.44], [6.98, 7.76, 31.61], [6.98, 9.17, 31.61], [6.99, 7.76, 28.1], [5.76, 8.46, 28.1], [6.99, 7.73, 24.76], [6.99, 9.14, 24.77], [6.98, 7.72, 21.45], [5.76, 8.43, 21.45], [8.2, 9.88, 31.61], [8.2, 11.29, 31.61], [8.22, 9.87, 28.1], [6.99, 10.58, 28.1], [8.22, 9.84, 24.77], [8.22, 11.25, 24.77], [8.21, 9.84, 21.46], [6.99, 10.55, 21.45], [9.43, 11.99, 31.61], [9.43, 13.4, 31.61], [9.45, 11.99, 28.1], [8.22, 12.69, 28.1], [9.45, 11.96, 24.77], [9.45, 13.37, 24.76], [9.44, 11.96, 21.45], [8.21, 12.66, 21.44], [10.66, 14.11, 31.61], [6.98, 0.71, 31.61], [10.67, 14.1, 28.1], [5.76, -0.0, 28.1], [10.67, 14.07, 24.75], [6.99, 0.67, 24.74], [10.67, 14.07, 21.45], [9.44, 14.78, 21.44], [0.84, 1.41, 31.61], [0.84, 2.82, 31.61], [0.85, 1.41, 28.1], [6.99, 2.11, 28.1], [0.86, 1.38, 24.74], [0.85, 2.79, 24.74], [0.85, 1.37, 21.39], [6.98, 2.08, 21.38], [2.07, 3.53, 31.61], [2.07, 4.94, 31.61], [2.08, 3.52, 28.1], [8.22, 4.23, 28.1], [2.08, 3.49, 24.74], [2.08, 4.9, 24.75], [2.08, 3.5, 21.4], [8.21, 4.2, 21.41], [8.2, 14.11, 31.61], [4.52, 0.71, 31.61], [8.22, 14.1, 28.1], [3.31, -0.0, 28.1], [8.22, 14.07, 24.75], [4.54, 0.67, 24.74], [8.22, 14.07, 21.44], [6.99, 14.77, 21.41], [5.75, 1.41, 31.61], [5.75, 2.82, 31.61], [5.76, 1.41, 28.1], [4.54, 2.11, 28.1], [5.77, 1.38, 24.74], [5.76, 2.79, 24.74], [5.76, 1.38, 21.4], [4.53, 2.08, 21.39], [6.98, 3.53, 31.61], [6.98, 4.94, 31.61], [6.99, 3.52, 28.1], [5.76, 4.23, 28.1], [6.99, 3.49, 24.74], [6.99, 4.91, 24.75], [6.99, 3.49, 21.39], [5.76, 4.2, 21.4]], "largest_force_eV_per_A": 0.196}, "notes_on_the_results": {"warnings": ["C has few states at its Fermi level, which its faces, strain or doping can therefore move, and it's calculated without spin–orbit coupling. On this k-mesh its slab shows a gap of 0.35 eV, within which that level is unsure, and the standard errors allow half of it."]}, "run_times": ["structure search with the learned potential PET-MAD and D3 (252 atoms): 1,148 s on 16 vCPUs (AMD EPYC).", "r²SCAN+rVV10 relaxation of a slab in our DFT code, 3 runs (84 to 252 atoms): 79 to 719 s each on 16 vCPUs (AMD EPYC, Intel Xeon).", "r²SCAN+rVV10 single point of a slab in our DFT code (252 atoms): 274 s on 60 vCPUs (AMD EPYC).", "r²SCAN+rVV10 single point of a slab in our DFT code, 2 runs (84 to 168 atoms): 102 to 208 s each on 16 vCPUs (AMD EPYC, Intel Xeon)."]}